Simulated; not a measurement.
{"material": "amorphous LaYO₃ on monolayer WS₂", "family": "amorphous insulators on monolayer channels", "design": {"channel": "WS2", "host": "Y", "guest": "La", "share": 0.5, "nitrogen": 0}, "what": "one periodic stack of amorphous LaYO₃ and monolayer WS₂, with two interfaces", "formula": "La21W12Y21H8O67S24", "method": "A stack is periodic, with one perfect trigonal prismatic sheet of 12 formula units between the two faces of a film of the insulator. The film was melted and quenched alone by the learned potential PET-MAD, with every mass set to 25 u, and four hydrogens on each face, which extra anions balance (two H₂O in an oxide). Restraints kept it within 21 Å, the anions apart, and each hydrogen on an anion near its face. That potential, with D3's dispersion, laid the sheet on the film and set the stack's height. Then r²SCAN+rVV10 relaxed its atoms for up to about eight steps at Γ, and r²SCAN at one other k-point lined up the sheet and the film's middle by the potentials at their atoms. The insulator's edges are medians over 6 cells of the glass alone, which PET-MAD quenched and r²SCAN relaxed. They are from PBE0 with 1/ε∞ of exact exchange, in one snapshot of PET-MAD's zero-point and 300 K vibrations. The sheet is cut from the 2H crystal, as r²SCAN+rVV10 relaxes that. Its edges are the free sheet's in HSE06, each moved as spin–orbit coupling moves r²SCAN's. The code is our DFT code, but for the crystal, the spin–orbit shifts and the glass's ε∞, which are VASP's.", "check_against_measurements": {"summary": "This method failed its check, against 20 barriers for holes by photoemission on MoS₂ and WS₂ of one or more layers. A change of insulator was 1.31 eV off (root mean square), where 0.5 was allowed and predicting no change gives 1.28. The values were 1.0 eV off, and the worst, one each of TiO₂ and ZnO, 2.5 eV. Three changes of channel on silica were 0.95 eV off, against 0.57. Six conduction edges by internal photoemission were from 0.4 eV too low to 1.4 eV too high. These figures are from before hydrogen was tethered to the anions in the melt. The channel's gap, which the barrier for electrons subtracts, is unchecked, as are the density, the permittivity and the bonds.", "properties": {}}, "caveats": ["The barriers rest on the dipoles of the film's faces, which the potential and the assumed amount of hydrogen set, and the standard errors leave that out. The potential feels no long-range field, and nothing keeps a film unpolarised. So a stack's barriers are for the film's middle, between faces whose own can differ by 2 eV. An insulator that is grown on a sheet may meet it quite differently, and its screening of the sheet's gap isn't included.", "A stack has a gap if r²SCAN gives it over 0.3 eV at its one k-point. The others are averaged in, and the mean is unsound if they are the majority.", "By our own rule, a cell is partly crystallised if its cations' strongest Bragg peak is over half a perfect crystal's. Glassy ones have 0.15 to 0.4 of it, and some lie between.", "The hybrid's gaps of these glasses can miss those of real films by about 2 eV either way. Silica's is 9.9 eV against a measured 8.9 (Afanas'ev and Stesmans, 2000).", "The quick quench leaves defects in some films, such as molecules of water, or silicon with under four anions."], "against_photoemission": "This very pair wasn't compared. In the check's Y₂O₃ on monolayer WS₂, the barrier for holes is 1.40 eV below one group's measured value. This design may miss by another amount.", "this_stack": {"electron_barrier_ev": 3.073, "hole_barrier_ev": 0.223, "r2scan_gap_at_one_k_point_ev": 1.294}, "mean_of_all_stacks": {"electron_barrier_ev": 3.255, "hole_barrier_ev": 0.04, "percent_with_a_gap": 100.0}, "partly_crystallised": false, "strongest_bragg_peak_of_the_cations": 0.383, "closest_pair_across_without_hydrogen": {"atoms": "S–O", "angstrom": 2.94}, "hydrogens_on_no_anion": 0, "quench_ps": 13.8, "structure_from_learned_potential": {"lattice_angstrom": [[10.97, 0.0, 0.0], [-5.485, 9.5, 0.0], [0.0, 0.0, 25.725]], "sites_fractional": [["W", 0.1488, 0.6169, 0.0568], ["S", 0.8159, 0.284, 0.9947], ["S", 0.8138, 0.2827, 0.1142], ["W", 0.3137, 0.9492, 0.0558], ["S", 0.9835, 0.6191, 0.9955], ["S", 0.9812, 0.6173, 0.1169], ["W", 0.1481, 0.1174, 0.0572], ["S", 0.8143, 0.7835, 0.9961], ["S", 0.8164, 0.7859, 0.1183], ["W", 0.3131, 0.4481, 0.0584], ["S", 0.9821, 0.1166, 0.9958], ["S", 0.9812, 0.1182, 0.1178], ["W", 0.4819, 0.7852, 0.0577], ["S", 0.1509, 0.4517, 0.9961], ["S", 0.1465, 0.4499, 0.1183], ["W", 0.4816, 0.2837, 0.0561], ["S", 0.1474, 0.9511, 0.9959], ["S", 0.1491, 0.951, 0.1175], ["W", 0.6512, 0.6181, 0.0579], ["S", 0.3144, 0.2844, 0.9966], ["S", 0.3161, 0.2824, 0.1182], ["W", 0.8151, 0.9509, 0.0569], ["S", 0.4813, 0.6145, 1.0], ["S", 0.4827, 0.6183, 0.1181], ["W", 0.6473, 0.1155, 0.0551], ["S", 0.3155, 0.7823, 0.9957], ["S", 0.3139, 0.7843, 0.1177], ["W", 0.8153, 0.4518, 0.055], ["S", 0.4806, 0.1172, 0.9949], ["S", 0.4812, 0.1145, 0.1154], ["W", 0.9813, 0.7847, 0.0568], ["S", 0.6475, 0.452, 0.9952], ["S", 0.6496, 0.4494, 0.1168], ["W", 0.9834, 0.2839, 0.056], ["S", 0.6477, 0.948, 0.9956], ["S", 0.6487, 0.9529, 0.1175], ["O", 0.706, 0.141, 0.5138], ["La", 0.5602, 0.4469, 0.627], ["La", 0.3239, 0.0082, 0.8103], ["Y", 0.735, 0.6895, 0.4787], ["O", 0.7142, 0.1486, 0.7001], ["Y", 0.1722, 0.0732, 0.306], ["O", 0.7043, 0.3494, 0.2922], ["O", 0.2182, 0.4199, 0.8179], ["Y", 0.6487, 0.6998, 0.7264], ["O", 0.5591, 0.4627, 0.7136], ["O", 0.4108, 0.1944, 0.3207], ["O", 0.0834, 0.5369, 0.2402], ["O", 0.5476, 0.8406, 0.6948], ["La", 0.822, 0.4169, 0.3655], ["Y", 0.3363, 0.6474, 0.8296], ["O", 0.6606, 0.2609, 0.4261], ["La", 0.9141, 0.0867, 0.6815], ["O", 0.524, 0.4078, 0.8285], ["O", 0.6726, 0.068, 0.3415], ["O", 0.633, 0.7682, 0.5299], ["O", 0.9096, 0.7645, 0.4219], ["O", 0.2454, 0.6805, 0.3536], ["La", 0.0384, 0.0148, 0.4352], ["O", 0.6828, 0.6938, 0.6415], ["Y", 0.1362, 0.5126, 0.5247], ["La", 0.0205, 0.3746, 0.7721], ["Y", 0.6519, 0.0074, 0.7659], ["Y", 0.4668, 0.4917, 0.4053], ["La", 0.663, 0.3735, 0.7714], ["O", 0.3226, 0.5225, 0.7036], ["O", 0.4604, 0.8879, 0.5546], ["O", 0.0176, 0.9602, 0.6397], ["O", 0.3933, 0.184, 0.7541], ["Y", 0.1878, 0.4218, 0.2729], ["O", 0.1173, 0.1717, 0.7415], ["Y", 0.535, 0.4115, 0.2822], ["La", 0.4884, 0.8096, 0.3417], ["Y", 0.5605, 0.1175, 0.274], ["O", 0.4763, 0.9245, 0.424], ["O", 0.2267, 0.7317, 0.4956], ["La", 0.8522, 0.7568, 0.3245], ["Y", 0.871, 0.1127, 0.2943], ["Y", 0.9579, 0.0106, 0.8089], ["O", 0.8681, 0.1525, 0.8035], ["O", 0.8833, 0.4703, 0.8283], ["O", 0.2708, 0.2589, 0.4292], ["O", 0.9301, 0.1611, 0.4451], ["O", 0.9765, 0.6372, 0.3371], ["La", 0.2606, 0.8953, 0.5576], ["O", 0.4221, 0.8656, 0.7896], ["La", 0.6087, 0.0896, 0.6181], ["Y", 0.7017, 0.0892, 0.4294], ["O", 0.8312, 0.6364, 0.5465], ["La", 0.7509, 0.3774, 0.51], ["O", 0.9833, 0.3318, 0.3321], ["O", 0.8046, 0.9202, 0.747], ["O", 0.1575, 0.6267, 0.7834], ["O", 0.569, 0.4563, 0.4774], ["Y", 0.8511, 0.8316, 0.5863], ["Y", 0.6357, 0.6271, 0.8531], ["O", 0.7915, 0.8683, 0.8666], ["La", 0.1213, 0.3737, 0.4051], ["O", 0.9287, 0.376, 0.556], ["O", 0.53, 0.2636, 0.2173], ["O", 0.1963, 0.9636, 0.3841], ["O", 0.9297, 0.9544, 0.5145], ["Y", 0.996, 0.6954, 0.7812], ["O", 0.1298, 0.3063, 0.5487], ["O", 0.7754, 0.6556, 0.7869], ["O", 0.3181, 0.4544, 0.3424], ["La", 0.332, 0.3158, 0.521], ["O", 0.7101, 0.8602, 0.2828], ["O", 0.5989, 0.1496, 0.8192], ["Y", 0.4551, 0.7628, 0.4808], ["La", 0.9276, 0.4679, 0.639], ["O", 0.0722, 0.8715, 0.2725], ["La", 0.119, 0.729, 0.415], ["La", 0.5132, 0.7478, 0.6072], ["O", 0.314, 0.0843, 0.5034], ["O", 0.7835, 0.011, 0.6039], ["O", 0.086, 0.9076, 0.8255], ["O", 0.6426, 0.5249, 0.3539], ["O", 0.504, 0.6365, 0.7922], ["O", 0.4106, 0.5182, 0.5826], ["O", 0.3084, 0.5243, 0.4685], ["La", 0.4072, 0.1299, 0.4156], ["Y", 0.2216, 0.4065, 0.6353], ["Y", 0.1652, 0.7376, 0.2818], ["O", 0.7674, 0.1792, 0.2357], ["La", 0.8434, 0.4123, 0.2202], ["La", 0.305, 0.7509, 0.7077], ["O", 0.4874, 0.6939, 0.8925], ["O", 0.3993, 0.893, 0.2781], ["O", 0.183, 0.8634, 0.7337], ["Y", 0.9021, 0.1463, 0.5346], ["O", 0.7489, 0.5864, 0.2424], ["O", 0.9653, 0.0076, 0.3476], ["O", 0.5813, 0.7226, 0.4185], ["O", 0.8979, 0.5129, 0.7223], ["O", 0.1822, 0.5979, 0.6091], ["O", 0.0122, 0.3322, 0.6721], ["O", 0.3215, 0.2658, 0.6262], ["O", 0.0956, 0.2006, 0.2645], ["O", 0.6751, 0.3254, 0.6022], ["Y", 0.3567, 0.3823, 0.7665], ["O", 0.9931, 0.4795, 0.4465], ["O", 0.3648, 0.9683, 0.6403], ["La", 0.2351, 0.0668, 0.6829], ["O", 0.4054, 0.4923, 0.2387], ["H", 0.4247, 0.5152, 0.2023], ["H", 0.4691, 0.2356, 0.1874], ["H", 0.6756, 0.8281, 0.2481], ["H", 0.7495, 0.6392, 0.2123], ["H", 0.6673, 0.1749, 0.8466], ["H", 0.8842, 0.4581, 0.8652], ["H", 0.7544, 0.9042, 0.8925], ["H", 0.4801, 0.7006, 0.9295]]}, "structure_after_r2scan": {"lattice_angstrom": [[10.97, 0.0, 0.0], [-5.485, 9.5, 0.0], [0.0, 0.0, 25.725]], "sites_fractional": [["W", 0.1892, 0.596, 0.0505], ["S", 0.856, 0.2625, 0.9889], ["S", 0.8571, 0.263, 0.1107], ["W", 0.3557, 0.9297, 0.0507], ["S", 0.0234, 0.5968, 0.9889], ["S", 0.0224, 0.5965, 0.1112], ["W", 0.1884, 0.0957, 0.0497], ["S", 0.8562, 0.7628, 0.989], ["S", 0.8568, 0.764, 0.1115], ["W", 0.3564, 0.4299, 0.0499], ["S", 0.0221, 0.0958, 0.9885], ["S", 0.0226, 0.0963, 0.111], ["W", 0.5225, 0.7628, 0.0505], ["S", 0.1902, 0.4306, 0.9888], ["S", 0.1895, 0.4291, 0.1112], ["W", 0.5222, 0.262, 0.0499], ["S", 0.1896, 0.9292, 0.989], ["S", 0.1888, 0.9301, 0.1114], ["W", 0.6906, 0.5967, 0.0506], ["S", 0.3558, 0.2627, 0.9887], ["S", 0.3546, 0.2623, 0.1103], ["W", 0.856, 0.9296, 0.05], ["S", 0.5248, 0.5964, 0.9897], ["S", 0.5232, 0.5962, 0.1114], ["W", 0.6888, 0.0962, 0.0504], ["S", 0.3552, 0.7634, 0.99], ["S", 0.3557, 0.7626, 0.1118], ["W", 0.8567, 0.43, 0.0496], ["S", 0.522, 0.0953, 0.989], ["S", 0.5228, 0.0961, 0.1114], ["W", 0.0226, 0.7631, 0.0502], ["S", 0.6894, 0.4298, 0.9889], ["S", 0.6892, 0.4286, 0.1107], ["W", 0.0237, 0.2631, 0.0497], ["S", 0.6887, 0.93, 0.9897], ["S", 0.6896, 0.9299, 0.1115], ["O", 0.688, 0.1433, 0.5195], ["La", 0.5502, 0.4589, 0.6309], ["La", 0.3164, 0.0042, 0.8156], ["Y", 0.7006, 0.6803, 0.4769], ["O", 0.7338, 0.2179, 0.7098], ["Y", 0.1489, 0.07, 0.308], ["O", 0.6821, 0.3447, 0.2911], ["O", 0.2259, 0.4247, 0.8197], ["Y", 0.6466, 0.7016, 0.7267], ["O", 0.559, 0.4673, 0.7211], ["O", 0.3892, 0.1935, 0.3185], ["O", 0.0633, 0.5347, 0.2399], ["O", 0.544, 0.9177, 0.6842], ["La", 0.7945, 0.4089, 0.3669], ["Y", 0.3334, 0.6562, 0.8229], ["O", 0.6391, 0.2606, 0.4304], ["La", 0.9229, 0.0925, 0.6808], ["O", 0.5464, 0.4293, 0.8365], ["O", 0.6489, 0.0729, 0.3455], ["O", 0.6409, 0.7999, 0.5252], ["O", 0.8787, 0.7695, 0.422], ["O", 0.2153, 0.679, 0.3599], ["La", 0.0139, 0.0214, 0.4356], ["O", 0.6962, 0.7104, 0.6429], ["Y", 0.1091, 0.5234, 0.5317], ["La", 0.0141, 0.3514, 0.7819], ["Y", 0.6453, 0.0264, 0.7615], ["Y", 0.4404, 0.4851, 0.4029], ["La", 0.6683, 0.367, 0.7708], ["O", 0.3984, 0.6093, 0.6857], ["O", 0.4389, 0.8844, 0.5594], ["O", 0.0207, 0.9658, 0.6401], ["O", 0.3937, 0.1922, 0.7631], ["Y", 0.1618, 0.4153, 0.2738], ["O", 0.0873, 0.1386, 0.7514], ["Y", 0.516, 0.4061, 0.2798], ["La", 0.4604, 0.8089, 0.3486], ["Y", 0.534, 0.1106, 0.2772], ["O", 0.455, 0.924, 0.4292], ["O", 0.2018, 0.7393, 0.4993], ["La", 0.8255, 0.7535, 0.3265], ["Y", 0.8456, 0.1086, 0.2987], ["Y", 0.9299, 0.9743, 0.8078], ["O", 0.8509, 0.1346, 0.812], ["O", 0.8854, 0.4792, 0.8287], ["O", 0.2453, 0.2633, 0.4286], ["O", 0.9103, 0.17, 0.4478], ["O", 0.9484, 0.6325, 0.3397], ["La", 0.2458, 0.9137, 0.5586], ["O", 0.4215, 0.8696, 0.7874], ["La", 0.5932, 0.095, 0.6176], ["Y", 0.6787, 0.0896, 0.4363], ["O", 0.8137, 0.6444, 0.5411], ["La", 0.7311, 0.384, 0.5142], ["O", 0.9599, 0.3317, 0.3315], ["O", 0.7769, 0.9289, 0.7413], ["O", 0.1521, 0.6194, 0.7752], ["O", 0.5394, 0.4515, 0.4757], ["Y", 0.8585, 0.8444, 0.5831], ["Y", 0.6399, 0.6501, 0.8553], ["O", 0.7883, 0.8802, 0.8796], ["La", 0.1003, 0.3879, 0.4074], ["O", 0.9047, 0.3779, 0.5628], ["O", 0.5165, 0.2556, 0.2137], ["O", 0.1742, 0.9685, 0.3869], ["O", 0.9638, 0.9996, 0.522], ["Y", 0.9979, 0.6994, 0.7823], ["O", 0.117, 0.3284, 0.5596], ["O", 0.7978, 0.721, 0.7931], ["O", 0.2925, 0.4621, 0.3423], ["La", 0.3075, 0.3273, 0.5218], ["O", 0.6776, 0.8542, 0.2874], ["O", 0.5943, 0.1501, 0.8247], ["Y", 0.4292, 0.7614, 0.4856], ["La", 0.9033, 0.4412, 0.6519], ["O", 0.0492, 0.868, 0.275], ["La", 0.0873, 0.7306, 0.4199], ["La", 0.5305, 0.7672, 0.609], ["O", 0.3183, 0.1084, 0.5071], ["O", 0.7828, 0.0216, 0.6057], ["O", 0.0821, 0.897, 0.8346], ["O", 0.6151, 0.5172, 0.3524], ["O", 0.5017, 0.6333, 0.7929], ["O", 0.4137, 0.5343, 0.5779], ["O", 0.2754, 0.5247, 0.473], ["La", 0.3875, 0.1365, 0.4194], ["Y", 0.232, 0.443, 0.6382], ["Y", 0.1379, 0.7314, 0.2863], ["O", 0.7412, 0.1683, 0.2363], ["La", 0.8212, 0.3995, 0.2217], ["La", 0.3003, 0.7745, 0.6999], ["O", 0.4735, 0.7034, 0.8924], ["O", 0.371, 0.8877, 0.2814], ["O", 0.1822, 0.8782, 0.7394], ["Y", 0.8943, 0.1607, 0.5381], ["O", 0.727, 0.5789, 0.2401], ["O", 0.9389, 0.0044, 0.3477], ["O", 0.5448, 0.7116, 0.4196], ["O", 0.8694, 0.5438, 0.7216], ["O", 0.1561, 0.6024, 0.6165], ["O", 0.0376, 0.3455, 0.687], ["O", 0.3112, 0.2921, 0.6393], ["O", 0.0694, 0.1946, 0.266], ["O", 0.6531, 0.3317, 0.6054], ["Y", 0.3809, 0.3866, 0.7807], ["O", 0.9631, 0.4831, 0.4513], ["O", 0.3488, 0.9913, 0.6399], ["La", 0.232, 0.083, 0.6887], ["O", 0.3753, 0.472, 0.2353], ["H", 0.3958, 0.4966, 0.1993], ["H", 0.4454, 0.2251, 0.1873], ["H", 0.6364, 0.8246, 0.2533], ["H", 0.7328, 0.64, 0.2122], ["H", 0.6711, 0.165, 0.8472], ["H", 0.8643, 0.4628, 0.8652], ["H", 0.7619, 0.9472, 0.8909], ["H", 0.5198, 0.7861, 0.9137]]}, "definitions": "The barrier for holes is the channel's valence edge less the insulator's, and that for electrons is the insulator's conduction edge less the channel's. By our own rule, the glass's valence edge passes over one filled level for every 20 anions, which in oxides usually puts it 0.2 to 0.7 eV under the highest, and with nitrogen can put it further. Its conduction edge passes over up to as many empty levels that are spread over fewer than ten atoms.", "run_times": ["r²SCAN and HSE06 on the channel in our DFT code, 2 runs (3 to 12 atoms): 22 to 28 s each on 16 vCPUs (AMD EPYC, Intel Xeon).", "melt, quench and vibrations of the glass with PET-MAD, 6 runs (95 atoms): 1,310 to 1,797 s each on 4 vCPUs (AMD EPYC).", "r²SCAN relaxation of the glass in our DFT code, 6 runs (95 atoms): 314 to 618 s each on 16 vCPUs (AMD EPYC, Intel Xeon).", "levels of the glass in our DFT code, once with HSE06 and twice with dielectric-dependent PBE0, 6 runs (95 atoms): 247 to 301 s each on 16 vCPUs (AMD EPYC).", "melt and quench of the film with PET-MAD, 16 runs (117 atoms): 1,186 to 2,096 s each on 4 vCPUs (AMD EPYC).", "relaxation of the sheet on the film with PET-MAD and D3, 16 runs (153 atoms): 379 to 645 s each on 4 vCPUs (AMD EPYC).", "r²SCAN+rVV10 relaxation of the stack in our DFT code, 16 runs (153 atoms): 76 to 275 s each on 16 vCPUs (AMD EPYC, Intel Xeon)."]}